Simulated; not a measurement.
{"formula": "Fe5O7", "space_group": "Cm", "property": "vacancy", "of": {"defect": "Fe vacancy", "charge": 0}, "method": {"name": "r²SCAN+U (U = 2.5 eV on Fe) supercell, relaxed in a fixed cell", "program": "dft", "known_error": ""}, "notes": ["Only the neutral defect was calculated, though in a crystal with a gap a charged one may cost less.", "An element's sites are numbered in the order in which the structure lists them.", "The remaining notes are on the crystal's structure and ground state.", "In our tests on oxides, the gap in r²SCAN with a U missed measured ones by 0.5 eV on average, and was about as often too wide as too narrow.", "r²SCAN+U can choose the wrong magnetic order, or give one to a crystal that really has none.", "With a U, an order of the d orbitals can distort a crystal far more than it really does."], "values": {"formation_energy_with_its_atom_put_in_its_element_eV": null, "element_as": null, "change_of_net_moment_muB": null}, "structure": {"cell": {"a": 9.618, "b": 2.882, "c": 8.766, "beta": 105.07}, "sites": [["Fe", "2a", 0, 0, 0], ["Fe", "2a", 0.1067, 0, 0.4027], ["Fe", "2a", 0.217, 0, 0.826], ["Fe", "2a", 0.4116, 0, 0.5965], ["Fe", "2a", 0.8072, 0, 0.222], ["O", "2a", 0.0619, 0, 0.6267], ["O", "2a", 0.1435, 0, 0.1956], ["O", "2a", 0.369, 0, 0.0423], ["O", "2a", 0.4572, 0, 0.3697], ["O", "2a", 0.6068, 0, 0.9084], ["O", "2a", 0.7631, 0, 0.4692], ["O", "2a", 0.844, 0, 0.7706]], "relaxed_in": "r²SCAN+U (U = 2.5 eV on Fe)", "starting_structure": "a calculated one from the Materials Project"}, "ground_state": {"method": "r²SCAN+U", "program": "dft", "energy_above_hull_meV_per_atom": 126, "magnetic_order": "ferrimagnetic"}, "notes_on_the_results": {"notes": ["Its energy isn't settled. One O lies 6.7 Å away, about as far as the supercell reaches, yet its bond to one Fe, which is 6.3 Å from the defect, goes from 2.43 to 2.68 Å. So the distortion may be that of the defect and its copies together, and a lone one's may differ. It changes how the orbitals are filled over 5.0 Å away, so the supercell has left the crystal's state. In a supercell of 96 atoms that repeats every 10.5 Å, the calculation gave 1.45 eV for the vacancy on Fe5, against Fe's fitted energy. The vacancy is set against the supercell relaxed without it, which lies 0.08 eV under the undistorted crystal. A lone vacancy's energy in this crystal may be very different, so nothing here counts as a value. A learned potential (PET-OMat) gave DFT its first guess. Four further starting structures for DFT, on one of the sites, had a new bond between two of the vacancy's anions, or one anion moved into the empty site. One of the second kind gave the lowest form. Its lead over the other forms may include the crystal's own gain. Such a starting structure might lower another site too.", "The remaining notes are on the crystal's structure and ground state.", "The crystal's relaxation began in space group C2/m with 12 atoms in the primitive cell, and didn't keep that symmetry."]}, "run_times": {"this_property": ["The learned potential PET-OMat, relaxations of a supercell with a vacancy (95 atoms, 5 defect positions): 47 s on 16 vCPUs (AMD EPYC).", "r²SCAN+U relaxation in a fixed cell, 26 runs (95 atoms, 12 k-points, spin-polarised): from 3.9 min (8 steps) to 22 min (14 steps) on 16 vCPUs (AMD EPYC), summing to 4.8 h.", "r²SCAN+U single point (12 atoms, 96 k-points, spin-polarised): 38 s on 4 vCPUs (AMD EPYC).", "r²SCAN+U single point, 4 runs (spin-polarised): from 32 s (12 atoms, 384 k-points) to 8.2 min (95 atoms, 48 k-points) on 16 vCPUs (AMD EPYC), summing to 24 min.", "r²SCAN+U relaxation in a fixed cell, 8 runs (12 k-points, spin-polarised): from 9.3 min (96 atoms, 9 steps) to 31 min (95 atoms, 23 steps) on 16 vCPUs (AMD EPYC), summing to 2.9 h.", "r²SCAN+U single point, 2 runs (48 k-points, spin-polarised): 6.2 min (95 atoms) and 26 min (96 atoms) on 16 vCPUs (AMD EPYC).", "Together these used 138 vCPU-hours.", "Its runs, timed or not, include those on the perfect crystal, but not any shared ones behind its element's energy."]}}